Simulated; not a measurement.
{"formula": "CaLa2Pd9", "space_group": "R-3m", "property": "relaxed structure and formation energy", "method": {"name": "r²SCAN", "program": "dft", "known_error": "On alloys and other crystals with few anions or none in our tests, it missed measured formation enthalpies by 0.05 eV per atom and volumes by 1.5% on average. Its competing phases and elements may have used any of our builds. Put on one zero, their energies agreed within 0.13 meV per atom in nine of ten, but about one magnetic run in fifty ended in another state."}, "notes": ["A learned potential took the relaxation's first steps, and DFT finished it. No distortion of lower symmetry was looked for, except any that an order of spins or orbitals brings, so the crystal may be unstable against one.", "The hull is built from a list of measured and predicted phases of these elements, in the same method. Most of those were relaxed by a learned potential and then loosely by DFT, which in a few left the potential's cell as it was.", "In our tests the cohesive energies of 22 transition metals missed by 0.4 eV per atom on average, and a compound carries its elements' errors in proportion.", "The states at the Fermi level are averaged over about 0.1 eV.", "A label such as Pd1 counts that element's sites, in the structure's order.", "The formation energy is relative to fcc Ca, double hcp La and fcc Pd (ferromagnetic in r²SCAN, unlike the real metal; the moments lower that metal by about 10 meV per Pd atom)."], "structure": {"cell": {"a": 5.397, "c": 27.116}, "sites": [["Ca", "3a", 0, 0, 0], ["La", "6c", 0, 0, 0.1363], ["Pd", "3b", 0, 0, 0.5], ["Pd", "6c", 0, 0, 0.333], ["Pd", "18h", 0.1656, 0.8344, 0.2497]], "relaxed_in": "r²SCAN", "before_relaxation": {"source": "a calculated one from the Alexandria database", "space_group": "R-3m", "cell": {"a": 5.436, "c": 27.346}, "sites": [["Ca", "3a", 0, 0, 0], ["La", "6c", 0, 0, 0.1364], ["Pd", "3b", 0, 0, 0.5], ["Pd", "6c", 0, 0, 0.3331], ["Pd", "18h", 0.1655, 0.8345, 0.2493]]}}, "values": {"formation_energy_eV_per_atom": -0.688, "energy_above_hull_meV_per_atom": 57, "cohesive_energy_eV_per_atom": 4.59, "band_gap_eV": 0.0, "states_at_fermi_level_per_eV_per_atom": 0.45, "unenhanced_sommerfeld_coefficient_mJ_per_K2_per_mol_of_atoms": 1.06, "density_g_per_cm3": 9.29, "volume_Å3_per_atom": 19.0, "magnetic_order": "none", "dimensions_of_bonding": 3, "is_polar": false, "nearest_neighbours_Å": {"Pd–Pd": 2.68, "La–Pd": 3.05, "Ca–Pd": 3.12}, "neighbours": {"Ca": "18 Pd (6 at 3.12 and 12 at 3.53 Å) and 2 La at 3.70 Å", "La": "12 Pd (6 at 3.05, 3 at 3.22 and 3 at 3.44 Å), 3 La at 3.52 Å and 1 Ca at 3.70 Å", "Pd1": "6 Pd at 2.74 Å and 6 La at 3.22 Å [icosahedron]", "Pd2": "9 Pd (3 at 2.74, 3 at 2.76 and 3 at 3.12 Å) and 3 Ca at 3.12 Å", "Pd3": "7 Pd at 2.68 to 2.76 Å, 3 La (2 at 3.05 and 1 at 3.44 Å) and 2 Ca at 3.53 Å [icosahedron]"}, "lowest_mixture_of_other_formulas": [{"formula": "LaPd3", "space_group": "Pm-3m", "share_of_atoms": 0.5, "formation_energy_eV_per_atom": -0.82, "structure_is_from": "the Materials Project"}, {"formula": "Ca2LaPd9", "space_group": "R-3m", "share_of_atoms": 0.5, "formation_energy_eV_per_atom": -0.67, "structure_is_from": "Alexandria"}], "energy_above_that_mixture_meV_per_atom": 57}, "notes_on_the_results": {"notes": ["Another structure of this formula, one from Alexandria in space group P4/mmm, lies 34 meV per atom below the crystal. That structure has a formation energy of −0.722 eV per atom and 18.1 Å³ per atom, and is listed with 12 atoms in its primitive cell. On its own mesh of k-points, that structure's gap is zero in r²SCAN.", "No lower state came from starting with parallel spins."]}, "run_times": {"relaxation_and_ground_state": ["The learned potential PET-MAD, first guess at the structure, which DFT may not use (12 atoms): 10 s on 4 vCPUs (AMD EPYC).", "r²SCAN single point, 5 runs (12 atoms): from 8 s (49 k-points, spin-polarised) to 1.7 min (500 k-points) on 4 vCPUs, summing to 3.0 min.", "r²SCAN relaxation (12 atoms, 196 k-points, 5 steps): 15 s on 16 vCPUs (Intel Xeon).", "r²SCAN single point with band energies (12 atoms, 242 k-points, bands at 98 k-points): 18 s on 16 vCPUs (Intel Xeon).", "Together these used 21 vCPU-minutes."]}}